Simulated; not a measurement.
{"formula": "Ca3Mg2In3", "space_group": "Immm", "property": "optical response and colour of a metal", "method": {"name": "r²SCAN", "program": "dft", "known_error": "In our tests on 21 metals, its reflectance near 633 nm missed the measured one by 4 percentage points in the median, but by 19 to 28 in copper, TiN and AuAl₂, and in an earlier test by 38 in VN."}, "notes": ["The spectrum is that of independent particles, without local fields or spin–orbit coupling. The free electrons' damping isn't calculated, but taken as 0.1 eV. The transitions between bands are smeared by 0.1 eV, and their lifetimes, which would smooth peaks and dips, are left out.", "A reflectance is a flat surface's at normal incidence, and the colour is that of its mirror reflection in daylight. They and ε are means over polarisations. The film is free-standing and has that mean ε, and the sunlight is AM1.5G. The sphere is far smaller than the wavelength, and a value for a range is a mean over photon energy. The dip is the lowest clear local minimum from 390 to 750 nm, and its place is only rough.", "The lowest plasmon is taken as the first energy at which ε₁ rises through zero with an ε₂ under 2, or under 5 if that zero is sharp. The strongest peak of energy loss can lie far higher. Over 8 eV ε₁ often grazes zero, so the plasmon can be many eV wide, and another zero could have counted. Its energy hasn't been tested against measurement."], "values": {"unscreened_plasma_energy_of_free_electrons_eV": 3.92, "least_unscreened_plasma_energy_over_polarisations_eV": 3.49, "polarisation_of_plasmon_and_onset": "along b", "lowest_plasmon_eV": 11.12, "interband_onset_eV": null, "reflectance_percent": {"450 nm": 61, "550 nm": 65, "633 nm": 63, "650 nm": 62}, "permittivity_at_633_nm": {"ε1": -7.6, "ε2": 24}, "dip_in_reflectance": {"wavelength_nm": 720, "reflectance_percent": 60}, "interband_ε2": {"0.5 eV": 31, "0.75 eV": 62, "1 eV": 36, "1.25 eV": 28, "1.5 eV": 28, "2 eV": 23, "3 eV": 10, "5 eV": 3.7}, "plasmonic_quality_−ε1/ε2_at_633_nm": 0.32, "colour_CIELAB": {"L*": 84, "a*": -2, "b*": 3, "C*": 3}, "sunlight_absorbed_by_an_opaque_piece_percent": 36, "daylight_through_a_10_nm_film_percent": 22, "width_of_hyperbolic_range_eV": 0.0, "absorption_of_a_small_sphere_in_water_um2_per_um3": {"400 to 700 nm": 16, "700 to 1350 nm": 5.0}, "mean_interband_ε2_from_800_to_2500_nm": 39}, "structure": {"cell": {"a": 4.733, "b": 4.954, "c": 18.018}, "sites": [["Ca", "2a", 0, 0, 0], ["Ca", "4j", 0.5, 0, 0.3719], ["Mg", "4i", 0, 0, 0.2462], ["In", "2c", 0.5, 0.5, 0], ["In", "4j", 0.5, 0, 0.1432]], "relaxed_in": "r²SCAN", "starting_structure": "a calculated one from the Alexandria database"}, "ground_state": {"method": "r²SCAN", "program": "dft", "energy_above_hull_meV_per_atom": 71, "magnetic_order": "none"}, "notes_on_the_results": {"notes": ["The free electrons' plasma energy is 3.92 eV (3.7 along a, 4.5 along b and 3.5 along c). The plasmon is given for light polarised along b, where the crystal conducts best. With the transitions between bands, the lowest plasmon lies at 11.12 eV, where that polarisation's ε₁ rises through zero and ε₂, with the free electrons' part, is 0.16.", "Up to 8 eV, the mean ε₂ of the transitions between bands has a local peak of 62 at 0.8 eV. For light polarised along b, the ε₂ of the transitions between bands is already over 1 at 0.3 eV, the lowest energy that is looked at, so no onset is given. A clear window, in which it stays under 1 just above the plasmon, is looked for only where the plasmon lies under 5 eV.", "At 633 nm, by axis, ε is −0.48 + 22i along a, −7.2 + 23i along b and −15 + 27i along c. Depending on the polarisation, it reflects 56% along a, 62% along b and 70% along c, a contrast of 14 points.", "The absorption of a small sphere of it in water has no strong, clear peak between 0.5 and 5 eV, but rises to 152 μm² per μm³ by 5 eV. The sphere's plasmon needs ε₁ near −3.5 and a small ε₂.", "From 0.43 eV to 1.11 eV, ε₁ is negative for one polarisation and positive for another, and that is the widest of several such stretches. But to count as hyperbolic it has to be larger in size than ε₂ in both, and no such range is 0.05 eV wide. Within that stretch it comes nearest at 0.53 eV, where ε is −12 + 25i along a, −36 + 51i along b and 40 + 59i along c."]}, "run_times": {"this_property": ["r²SCAN single point with independent-particle optics (8 atoms, 320 k-points, 160-point k-mesh for the optics, 120 bands, k·p interpolation between the k-points): 1.7 min on 4 vCPUs (AMD EPYC)."]}}